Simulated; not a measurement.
{"formula": "Y3Ge3Si2", "space_group": "P-62m", "property": "relaxed structure and formation energy", "method": {"name": "r²SCAN", "program": "dft", "known_error": "On alloys and other crystals with few anions or none in our tests, it missed measured formation enthalpies by 0.05 eV per atom and volumes by 1.5% on average. Its competing phases and elements may have used any of our builds. Put on one zero, their energies agreed within 0.13 meV per atom in nine of ten, but about one magnetic run in fifty ended in another state."}, "notes": ["A learned potential took the relaxation's first steps, and DFT finished it. No distortion of lower symmetry was looked for, except any that an order of spins or orbitals brings, so the crystal may be unstable against one.", "The hull is built from a list of measured and predicted phases of these elements, in the same method. Most of those were relaxed by a learned potential and then loosely by DFT, which in a few left the potential's cell as it was.", "In our tests the cohesive energies of 22 transition metals missed by 0.4 eV per atom on average, and a compound carries its elements' errors in proportion.", "The states at the Fermi level are averaged over about 0.1 eV.", "The formation energy is relative to hcp Y (ferromagnetic in r²SCAN, unlike the real metal; the moments lower that metal by about 40 meV per Y atom), diamond Ge and diamond Si.", "Our list of phases has no other structure of this formula, so none was compared."], "values": {"formation_energy_eV_per_atom": -0.748, "energy_above_hull_meV_per_atom": 10, "cohesive_energy_eV_per_atom": 4.91, "band_gap_eV": 0.0, "states_at_fermi_level_per_eV_per_atom": 0.48, "unenhanced_sommerfeld_coefficient_mJ_per_K2_per_mol_of_atoms": 1.14, "density_g_per_cm3": 5.38, "volume_Å3_per_atom": 20.85, "magnetic_order": "none", "dimensions_of_bonding": 3, "is_polar": false, "nearest_neighbours_Å": {"Ge–Si": 2.47, "Y–Si": 3.02}, "neighbours": {"Y": "4 Si at 3.02 Å and 6 Ge (4 at 3.03 and 2 at 3.24 Å)", "Ge": "2 Si at 2.47 Å (105° apart) and 6 Y (4 at 3.03 and 2 at 3.24 Å)", "Si": "3 Ge at 2.47 Å and 6 Y at 3.02 Å"}, "shortest_distances_of_other_pairs_Å": {"Ge–Ge": 3.3, "Y–Y": 3.81, "Si–Si": 3.93}, "lowest_mixture_of_other_formulas": [{"formula": "Y2Ge3", "space_group": "Fmmm", "share_of_atoms": 0.625, "formation_energy_eV_per_atom": -0.826, "structure_is_from": "our own calculations"}, {"formula": "Y3Si5", "space_group": "P-62c", "share_of_atoms": 0.333, "formation_energy_eV_per_atom": -0.725, "structure_is_from": "our own calculations"}, {"formula": "Si", "share_of_atoms": 0.042}], "energy_above_that_mixture_meV_per_atom": 10}, "structure": {"cell": {"a": 6.812, "c": 4.151}, "sites": [["Y", "3f", 0.3553, 0, 0], ["Ge", "3g", 0.7203, 0, 0.5], ["Si", "2d", "1/3", "2/3", 0.5]], "relaxed_in": "r²SCAN", "before_relaxation": {"source": "a calculated one, made by putting other elements into a structure from the Materials Project or the Crystallography Open Database and relaxing it with the learned potential PET-OMat", "space_group": "P-62m", "cell": {"a": 6.819, "c": 4.156}, "sites": [["Y", "3f", 0.36, 0, 0], ["Ge", "3g", 0.732, 0, 0.5], ["Si", "2d", "1/3", "2/3", 0.5]]}}, "notes_on_the_results": {"notes": ["No lower state came from starting with parallel or opposed spins."]}, "run_times": {"relaxation_and_ground_state": ["r²SCAN single point, 14 runs: from 5 s (8 atoms, 360 k-points, light settings) to 41 s (16 atoms, 180 k-points, spin-polarised, light settings) on 4 vCPUs, summing to 4.0 min.", "r²SCAN relaxation (8 atoms, 324 k-points, 5 steps): 20 s on 4 vCPUs (AMD EPYC).", "r²SCAN single point with band energies (8 atoms, 360 k-points, bands at 134 k-points): 16 s on 4 vCPUs (Intel Xeon 6975P-C).", "Together these used 18 vCPU-minutes."]}}